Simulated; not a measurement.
{"subject": "Diffusion of one Cu adatom on Cu(100) with Ta in a quarter of its top layer", "series": ["Adatoms on Cu(100) with Ta in a quarter of its top layer, in which the adatom changes", "Cu adatoms on Cu(100), with a solute in a quarter of its top layer, in which the solute changes"], "substrate": "The cell has Cu₇₆Ta₄ and one adatom, in 10.07 × 10.07 Å at 90°, and is 22.6 Å high. It was cut from the fcc crystal (a = 3.561 Å in r²SCAN+rVV10), with close-packed rows along x, and its lowest 32 atoms are held. The added element's arrangement is a chosen model, p(2×2), and wasn't compared with others, such as mixed, clustered or misfitted ones. The clean slab was relaxed in each semilocal method, also from one random shake, which found nothing lower by over 0.02 eV. The lowest site's slab was also relaxed without its adatom. It ended under that clean slab, by 0.49 eV in r²SCAN+rVV10 (with atoms moved by up to 1.3 Å), 0.59 eV in PBEsol (with atoms moved by up to 1.3 Å) and 0.65 eV in RPBE (with atoms moved by up to 1.4 Å). So there adsorption energies count from that reconstructed layer, which this cell's size may select, and whose arrangement the site may or may not share. The clean surface's other values, the changes from it and the names of places are of the first structure. No other reconstruction was tried, whatever the real face does.", "method": {"r²SCAN+rVV10": "Plane-wave PAW in the DFT code, with a cutoff of 450 eV (the middle of a smooth one), 3 × 3 k-points centred on Γ, Gaussian smearing of 0.15 eV extrapolated to zero, and a dipole correction. Sites and saddles were run without spin, unless a test of each found a lower magnetic state. Each site and saddle is converged to 0.03 eV/Å on DFT's own forces, and each saddle's DFT curvature along its path is negative or nearly zero, unless a doubt says otherwise. Forces had an SCF tolerance of 1e-6 eV an atom, which is looser than the default. Each energy had the default, and the program's search for lower electronic states.", "PBEsol": "Converged in the same way at its own lattice constant (+0.1%), with a cutoff of 420 eV. Its points began at r²SCAN+rVV10's, and it had no search of its own for other sites or paths.", "RPBE": "Converged in the same way at its own lattice constant (+3.2%), with a cutoff of 420 eV. r²SCAN+rVV10's points didn't give its barriers, so it had a search of its own, from those paths.", "search": "The learned potential PET-MAD-S v1.6.0 and then PET-OMAD-S v1.0.0, corrected to this case's 64 r²SCAN+rVV10 points, proposed the structures. From 9 unlike places it found 5 sites and traced 33 paths between sites, and 6 exchanges with one surface atom, of which DFT followed the lowest if it came within about 0.6 eV of the hops. Every energy here is DFT's, but which sites a saddle joins, and the stability of each point in other directions, rest on that corrected potential.", "left_out": "The energies have no zero-point or thermal part, and no spin–orbit coupling. The cell is neutral, and the surface has no defects but those named."}, "known_errors": ["No measurement on a strained, capped, alloyed or partly covered metal was compared. Against 87 measured barriers on flat faces, mostly of metals, r²SCAN+rVV10's median error is 26% (0.08 eV), more often too high than too low, which misses our mark of 20%. Between cases that share an adatom or a substrate and differ by over 0.1 eV, it has the right order in 169 of 186 pairs, with a mean error of 47% of the mean difference. The measurements have errors too, and those of different laboratories sometimes differ severalfold. On the 67 that all three have, the median errors are 25% in r²SCAN+rVV10, 26% in PBEsol and 19% in RPBE.", "Against 26 measured adsorption energies of metal atoms, nearly all on metals, r²SCAN+rVV10's median error is 26% (0.53 eV; always guessing the measured median gives 15%), and it binds too strongly in 21. That misses our mark of 10%.", "A harder search from other starts, begun on another potential, was made for 24 random cases of this sort. It changed none of 31 barriers by over 0.03 eV, and 2 more had a value in only one of the searches. Rearranged structures are only met by chance, and it met one over 0.1 eV below the usual search's lowest in 1 of those cases. In one its lowest site was 1.6 eV (20%) higher.", "In 15 random cases on flat metals, two more layers with a finer k-mesh and more vacuum changed barriers by a mean of 0.01 eV (2% of their mean size) and at most 0.03 eV, and adsorption energies by a mean of 0.04 eV (1% or less of their mean size) and at most 0.14 eV. In 1 case the larger cell gave no barrier. In one more the two cells' lowest sites were unlike structures, 2.8 eV apart.", "In 11 random cases on flat metals, a wider cell changed barriers by a mean of 0.01 eV (3% of their mean size) and at most 0.07 eV, and adsorption energies by a mean of 0.04 eV (1% of their mean size) and at most 0.11 eV. In one more the two cells' lowest sites were unlike structures, 1.1 eV apart."], "meanings": "An adsorption energy is from the clean slab and the free atom, and is negative where the atom binds. A barrier for hopping is the highest saddle on the lowest route that was found from the adatom's lowest site to a copy of it, less that site's energy. A structure counts as rearranged, and not as a site, if an atom of the slab has left its place, or if the adatom lies over 2 Å below where it would touch the slab from above (by covalent radii). In an exchange the adatom takes a surface atom's place, and that atom becomes the adatom. Its barrier also counts from the lowest site.", "doubts": ["Some of these results are doubtful; see the notes after them."], "energies_eV": {"barrier for hopping, in the easiest direction": {"RPBE": 0.429}, "barrier for exchange with a surface atom": {"r²SCAN+rVV10": 0.251, "PBEsol": 0.237}, "adsorption energy": {"r²SCAN+rVV10": -3.9, "PBEsol": -3.841, "RPBE": -2.996}}, "not_found": ["The barrier for hopping in the easiest direction isn't given in r²SCAN+rVV10 and PBEsol, as r²SCAN+rVV10's lowest route slides a whole endless row of the surface, which only so small a cell allows. That route's top lies 0.63 and 0.68 eV above the site.", "The barrier for exchange with a surface atom isn't given in RPBE, as a structure that it uses has a whole endless row of the surface slid along, which only so small a cell allows."], "agreement_between_methods": ["The adsorption energy spans 0.904 eV among these 3 methods, or 25% of their mean size.", "They agree on the sign of each energy that more than one of them gives."], "rates_per_second": {"about": "At 25, 100, 250 and 400 °C, for crossing one copy of that saddle from the site that its barrier counts from, by transition-state theory with no tunnelling or recrossing. Every method takes r²SCAN+rVV10's prefactors, which treat the adatom alone, on a held slab, as a quantum harmonic oscillator. The prefactors haven't been checked against measurements, and an error of 0.1 eV in a barrier changes a rate 49-fold at 25 °C and 5.6-fold at 400 °C.", "hopping, in the easiest direction": {"prefactor": "4.4e12, 4.4e12, 4.4e12, 4.3e12 (from vibrations of 3.5, 4.5 and 5.0 THz at the site, and 3.1 and 5.9 THz across the saddle)", "RPBE": "2.5e5, 7.0e6, 3.2e8, 2.7e9"}, "exchange with a surface atom": {"prefactor": "4.4e12, 4.4e12, 4.4e12, 4.3e12 (assumed to be that for hopping in the easiest direction, so these rates may be tenfold off or more)", "r²SCAN+rVV10": "2.5e8, 1.8e9, 1.7e10, 5.7e10", "PBEsol": "4.3e8, 2.8e9, 2.3e10, 7.3e10", "fastest_over_slowest": "1.7, 1.5, 1.4, 1.3"}}, "routes_in_r²SCAN+rVV10": {"barrier for exchange with a surface atom": "On the corrected potential the Cu atom that is pushed out ends 3.2 Å from where the adatom was."}, "sites_and_saddles_in_r²SCAN+rVV10": {"lowest site": {"nearest_neighbours_A": "1 Cu at 2.36, 1 Cu at 2.39, 1 Cu at 2.42, 1 Ta at 2.53", "height_over_the_clean_slab's_outermost_atom_A": 1.27, "most_displaced_atom_of_the_slab": "Cu, by 1.30 Å, with its neighbours 1 Cu at 2.49, 1 Cu at 2.50, 2 Cu at 2.51, 1 Cu at 2.68, 1 Cu at 2.70, 1 Ta at 2.70, 1 Ta at 2.72 Å", "adatom's_Bader_charge_e": -0.18, "adatom's_Hirshfeld_moment_muB": 0.0, "atoms_around_the_adatom_A": "Cu 0.00 0.00 0.00; Cu 1.14 -1.50 -1.43; Cu 0.98 1.60 -1.48; Cu -1.47 -1.24 -1.46; Ta -1.57 1.50 -1.30; Cu -0.24 0.06 -3.19; Cu 2.23 0.05 -3.20; Ta 3.48 1.45 -1.31; Cu -0.31 3.85 -1.17; Cu 3.58 -1.21 -1.52; Cu -0.25 -2.51 -3.24"}, "saddle of the hop, whose barrier isn't given": {"energy_over_the_lowest_site_eV": 0.628, "nearest_neighbours_A": "1 Cu at 2.28, 1 Ta at 2.50", "height_over_the_clean_slab's_outermost_atom_A": 1.76, "most_displaced_atom_of_the_slab": "Cu, by 1.34 Å, with its neighbours 1 Cu at 2.49, 1 Cu at 2.52, 1 Cu at 2.53, 1 Cu at 2.56, 1 Ta at 2.77, 1 Cu at 2.85, 1 Ta at 2.87, 1 Cu at 2.91 Å", "adatom's_Bader_charge_e": -0.14, "adatom's_Hirshfeld_moment_muB": 0.0, "adatom's_rough_share_of_the_motion_along_the_path": 0.9, "atoms_around_the_adatom_A": "Cu 0.00 0.00 0.00; Cu 0.87 0.00 -2.11; Ta -1.70 0.00 -1.82; Cu -0.45 2.46 -1.55; Cu -0.45 -2.46 -1.55; Cu 2.10 2.53 -1.64; Cu 2.11 -2.53 -1.64; Ta 3.36 0.00 -1.82; Cu -0.44 -1.27 -3.78; Cu -0.44 1.28 -3.78"}, "saddle of the exchange": {"energy_over_the_lowest_site_eV": 0.251, "nearest_neighbours_A": "2 Cu at 2.23, 1 Cu at 2.58, 1 Cu at 2.73, 1 Ta at 2.77", "height_over_the_clean_slab's_outermost_atom_A": 0.58, "most_displaced_atom_of_the_slab": "Cu, by 1.48 Å, with its neighbours 1 Cu at 2.36, 2 Cu at 2.38, 2 Cu at 2.52, 1 Ta at 2.61, 1 Ta at 2.63 Å", "adatom's_Bader_charge_e": -0.15, "adatom's_Hirshfeld_moment_muB": 0.0, "adatom's_rough_share_of_the_motion_along_the_path": 0.65, "atoms_around_the_adatom_A": "Cu 0.00 0.00 0.00; Cu -0.20 2.02 -0.90; Cu -0.28 -2.17 -0.40; Cu 2.17 -1.17 -0.76; Cu 1.03 0.13 -2.53; Ta 2.28 1.45 -0.59; Cu -1.40 0.13 -2.51; Cu -2.59 -1.15 -0.77; Ta -2.65 1.46 -0.59; Cu 1.03 -2.46 -2.56; Cu -1.45 -2.45 -2.58; Cu 1.13 2.64 -2.73; Cu -1.51 2.65 -2.73; Cu 1.28 3.86 -0.53"}, "other site 1": {"energy_over_the_lowest_site_eV": 0.0, "nearest_neighbours_A": "1 Cu at 2.36, 1 Cu at 2.40, 1 Cu at 2.42, 1 Ta at 2.52", "height_over_the_clean_slab's_outermost_atom_A": 1.27, "most_displaced_atom_of_the_slab": "Cu, by 1.38 Å, with its neighbours 1 Cu at 2.49, 1 Cu at 2.50, 2 Cu at 2.53, 1 Cu at 2.65, 1 Ta at 2.68, 1 Ta at 2.69, 1 Cu at 2.70 Å", "adatom's_Bader_charge_e": -0.18, "adatom's_Hirshfeld_moment_muB": 0.0, "atoms_around_the_adatom_A": "Cu 0.00 0.00 0.00; Cu 1.14 1.49 -1.43; Cu 0.99 -1.60 -1.48; Cu -1.48 1.23 -1.46; Ta -1.56 -1.50 -1.30; Cu -0.24 -0.07 -3.19; Cu 2.24 -0.06 -3.20; Ta 3.49 -1.45 -1.31; Cu -0.30 -3.85 -1.17; Cu 3.58 1.20 -1.52; Cu -0.25 2.51 -3.24"}, "other site 2": {"energy_over_the_lowest_site_eV": 0.148, "nearest_neighbours_A": "1 Cu at 2.27, 1 Cu at 2.38, 1 Cu at 2.39, 1 Ta at 2.98, 1 Ta at 3.04", "height_over_the_clean_slab's_outermost_atom_A": 1.36, "most_displaced_atom_of_the_slab": "Cu, by 1.37 Å, with its neighbours 1 Cu at 2.38, 1 Cu at 2.43, 1 Cu at 2.47, 1 Cu at 2.56, 1 Cu at 2.62, 1 Ta at 2.69, 1 Cu at 2.72, 1 Ta at 2.89 Å", "adatom's_Bader_charge_e": -0.14, "adatom's_Hirshfeld_moment_muB": 0.0, "atoms_around_the_adatom_A": "Cu 0.00 0.00 0.00; Cu 0.04 -1.51 -1.69; Cu -1.29 1.59 -1.21; Cu 1.33 1.58 -1.21; Ta -2.42 -1.06 -1.36; Ta 2.50 -1.07 -1.36; Cu -1.21 0.15 -3.33; Cu 1.28 0.15 -3.33; Cu -1.26 -3.66 -1.26; Cu 1.33 -3.66 -1.26"}}, "in_the_other_searches": {"RPBE": {"lowest site": {"nearest_neighbours_A": "2 Cu at 2.47, 1 Cu at 2.49, 1 Ta at 2.58", "size_of_the_adatom's_moment_muB": 0.0}, "saddle of the easiest hop": {"nearest_neighbours_A": "1 Cu at 2.38, 1 Ta at 2.55", "size_of_the_adatom's_moment_muB": 0.0}}}, "clean_surface": {"work_function_eV": {"r²SCAN+rVV10": 4.32, "PBEsol": 4.33, "RPBE": 4.11}, "top_layer's_d_band_centre_from_the_Fermi_level_eV": {"r²SCAN+rVV10": {"Cu": -2.8, "Ta": 0.01}}}, "free_atom": {"moment_muB": {"r²SCAN+rVV10": 1.0, "PBEsol": 1.0, "RPBE": 1.0}}, "notes_on_the_results": {"doubts": ["At the other site 2 an atom far from the adatom has moved by 1.3 Å, so its energy probably depends on the cell's size."]}, "run_times": ["r²SCAN+rVV10 relaxation of a bulk metal in the DFT code (1 atoms): 8 s on 8 vCPUs (AMD EPYC).", "r²SCAN+rVV10 relaxation of a clean slab (80 atoms): 765 s on 16 vCPUs (AMD EPYC).", "search for sites and paths on the learned potential PET-MAD-S v1.6.0 (81 atoms): 484 s on 8 vCPUs (Intel Xeon).", "r²SCAN+rVV10 single points that steer the search in the DFT code, 11 runs (81 atoms): 85 to 336 s each on 16 vCPUs (AMD EPYC, Intel Xeon).", "search for sites and paths on the learned potential PET-OMAD-S v1.0.0, corrected to the DFT points so far, 3 runs (81 atoms): 733 to 2,558 s each on 8 vCPUs (AMD EPYC).", "r²SCAN+rVV10 points that settle a minimum, and its search for lower states, in the DFT code, 3 runs (81 atoms): 815 to 902 s each on 16 vCPUs (AMD EPYC).", "r²SCAN+rVV10 points that settle a saddle, and its search for lower states, in the DFT code, 8 runs (81 atoms): 597 to 1,540 s each on 16 vCPUs (AMD EPYC, Intel Xeon).", "search for sites and paths on the learned potential PET-OMAD-S v1.0.0, corrected to the DFT points so far, 14 runs (81 atoms): 507 to 2,175 s each on 16 vCPUs (AMD EPYC, Intel Xeon).", "r²SCAN+rVV10 single point of a clean slab, with the search for lower states, in the DFT code (80 atoms): 1,101 s on 16 vCPUs (AMD EPYC).", "r²SCAN+rVV10 states of a free atom in the DFT code (1 atoms): 31 s on 8 vCPUs (AMD EPYC).", "r²SCAN+rVV10 single points for the adatom's vibrations in the DFT code, 2 runs (81 atoms): 407 to 478 s each on 16 vCPUs (Intel Xeon).", "PBEsol relaxation of a bulk metal in the DFT code (1 atoms): 7 s on 8 vCPUs (AMD EPYC).", "PBEsol relaxation of a clean slab, 2 runs (80 atoms): 25 to 450 s each on 16 vCPUs (AMD EPYC, Intel Xeon).", "PBEsol single point of a clean slab, with the search for lower states, in the DFT code (80 atoms): 1,027 s on 16 vCPUs (Intel Xeon).", "PBEsol states of a free atom in the DFT code (1 atoms): 11 s on 8 vCPUs (AMD EPYC).", "PBEsol points that settle a minimum, and its search for lower states, in the DFT code, 3 runs (81 atoms): 234 to 502 s each on 16 vCPUs (AMD EPYC, Intel Xeon).", "PBEsol points that settle a saddle, and its search for lower states, in the DFT code, 3 runs (81 atoms): 453 to 839 s each on 16 vCPUs (AMD EPYC, Intel Xeon).", "RPBE relaxation of a bulk metal in the DFT code (1 atoms): 6 s on 8 vCPUs (AMD EPYC).", "RPBE relaxation of a clean slab, 2 runs (80 atoms): 32 to 653 s each on 16 vCPUs (Intel Xeon).", "RPBE single point of a clean slab, with the search for lower states, in the DFT code (80 atoms): 450 s on 16 vCPUs (Intel Xeon).", "RPBE states of a free atom in the DFT code (1 atoms): 11 s on 8 vCPUs (AMD EPYC).", "RPBE points that settle a minimum, and its search for lower states, in the DFT code, 4 runs (81 atoms): 274 to 1,028 s each on 16 vCPUs (AMD EPYC, Intel Xeon).", "RPBE points that settle a saddle, and its search for lower states, in the DFT code, 10 runs (81 atoms): 331 to 986 s each on 16 vCPUs (AMD EPYC, Intel Xeon).", "RPBE single points that steer the search in the DFT code, 9 runs (81 atoms): 206 to 305 s each on 16 vCPUs (AMD EPYC, Intel Xeon).", "RPBE single points that steer the search in the DFT code (81 atoms): 12 s on one H100.", "RPBE points that settle a saddle, and its search for lower states, in the DFT code, 2 runs (81 atoms): 66 to 73 s each on one H100.", "r²SCAN+rVV10 relaxation of a clean slab (80 atoms): 15 s on one H100.", "r²SCAN+rVV10 single point of a clean slab, with the search for lower states, in the DFT code (80 atoms): 36 s on one H100.", "PBEsol relaxation of a clean slab (80 atoms): 13 s on one H100.", "PBEsol single point of a clean slab, with the search for lower states, in the DFT code (80 atoms): 32 s on one H100.", "RPBE relaxation of a clean slab (80 atoms): 12 s on one H100.", "RPBE single point of a clean slab, with the search for lower states, in the DFT code (80 atoms): 25 s on one H100."]}